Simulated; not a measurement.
{"material": "amorphous Ge₁₁Ga₈Se₈₁", "nominal_atomic_percent": {"Ga": 8.0, "Ge": 11.0, "Se": 81.0}, "how_its_cells_were_made": "A learned potential (a NEP) cooled 6 melts of about 100 atoms (starting temperature 1200 K) at 0.7 K/ps, under 0.3 GPa, and another, PET-MAD, annealed them. VASP, in r²SCAN+rVV10 without spin, then relaxed each glass's atoms and volume at 0 K. The melts were cooled under a load, which was chosen to bring six trial glasses near their measured densities. So fast a quench leaves more disorder than a real glass has, and the composition may really crystallise or unmix.", "cell": "Number 5 of 6. One cell's values scatter about the glass's.", "atoms_in_the_cell": {"Ga": 8, "Ge": 11, "Se": 81}, "structure": {"method": "A learned potential's quench, last relaxed in r²SCAN+rVV10 by our DFT code.", "cubic_cell_side_angstrom": 14.504, "positions_angstrom": {"Ga": [[4.3, 10.02, 4.82], [7.7, 13.97, 8.55], [9.57, 6.09, 2.44], [6.46, 6.4, 0.91], [12.31, 9.09, 2.31], [6.18, 10.57, 8.0], [6.02, 12.63, 5.51], [10.92, 13.9, 9.72]], "Ge": [[6.39, 4.72, 12.08], [13.09, 8.38, 13.36], [11.65, 10.34, 10.81], [8.76, 2.23, 12.84], [6.25, 7.43, 9.84], [13.75, 14.36, 8.33], [8.03, 10.17, 11.0], [10.4, 3.0, 3.86], [7.09, 3.94, 3.67], [10.31, 11.04, 3.92], [5.29, 1.34, 7.13]], "Se": [[13.81, 1.73, 9.86], [6.72, 8.27, 7.69], [11.73, 7.04, 3.54], [12.77, 10.76, 4.15], [5.38, 0.34, 4.97], [5.4, 2.61, 12.49], [5.17, 6.29, 13.32], [8.32, 1.39, 0.54], [14.35, 12.29, 9.4], [11.16, 9.78, 13.05], [3.43, 12.93, 12.21], [8.28, 1.91, 3.94], [3.14, 9.32, 9.11], [12.68, 12.61, 11.08], [6.25, 5.07, 9.72], [8.89, 13.69, 0.09], [10.6, 10.61, 1.63], [5.35, 14.31, 8.89], [13.22, 8.81, 9.92], [10.52, 4.35, 5.83], [11.09, 1.6, 12.61], [3.8, 9.59, 13.65], [8.85, 1.31, 7.45], [13.35, 9.95, 6.29], [4.01, 7.83, 10.68], [5.32, 9.66, 0.99], [8.68, 4.58, 12.73], [0.49, 3.56, 3.65], [14.18, 8.75, 0.91], [11.62, 13.88, 7.45], [12.34, 3.14, 6.81], [7.07, 1.31, 11.41], [0.93, 0.37, 6.76], [7.97, 10.67, 13.35], [1.83, 4.21, 0.43], [2.51, 10.62, 3.23], [14.04, 5.14, 12.13], [1.86, 5.52, 9.28], [12.19, 6.17, 13.18], [2.41, 1.84, 9.26], [8.82, 13.54, 10.63], [8.59, 7.47, 0.81], [14.1, 4.64, 6.61], [4.39, 0.5, 0.9], [5.14, 4.06, 5.04], [14.21, 4.22, 1.55], [0.93, 11.18, 6.45], [7.09, 2.86, 7.44], [0.35, 13.16, 5.27], [1.99, 0.46, 0.79], [12.05, 1.27, 4.16], [10.97, 7.99, 5.61], [11.38, 1.82, 10.25], [10.73, 4.09, 1.79], [1.52, 14.12, 11.77], [1.84, 5.43, 4.22], [8.03, 7.84, 11.34], [1.65, 1.53, 13.28], [8.25, 5.83, 4.43], [7.91, 12.09, 6.99], [2.35, 3.75, 10.72], [11.05, 14.22, 2.73], [0.21, 8.97, 11.72], [1.39, 5.87, 13.34], [3.35, 2.74, 7.28], [4.74, 7.67, 2.14], [3.8, 4.76, 3.13], [3.74, 7.79, 5.53], [3.05, 12.84, 3.15], [6.03, 11.14, 10.3], [4.99, 12.87, 1.64], [2.18, 8.24, 7.23], [6.36, 10.86, 3.88], [9.84, 10.37, 9.35], [4.24, 11.51, 6.79], [9.14, 9.31, 5.08], [9.54, 13.23, 4.27], [6.95, 12.74, 13.53], [14.1, 5.63, 8.78], [2.45, 11.45, 13.86], [6.42, 4.03, 1.43]]}}, "density": {"method": "The volume that VASP's r²SCAN+rVV10 gave after the learned potential's quench.", "known_error": "It was about 4% under the measured density in 32 chalcogenide glasses and films.", "g_per_cm3": 4.22}, "thermal_conductivity": {"method": "Calculated by the harmonic theory of Allen and Feldman, in r²SCAN+rVV10 without spin, by our plane-wave PAW DFT code. That relaxed the cell's atoms again at its volume, to 0.003 eV/Å, and found its force constants by perturbation theory, at 420 eV and Γ. They were interpolated to 4×4×4 wavevectors. The long-ranged forces of the Born charges are left out in this cell, where the filled and empty levels at that k-point, which may be a defect's, lie within 0.5 eV, and the levels there are smeared by 0.05 eV. A mode's diffusivity sums its couplings to the others by the heat flux, and we gave that sum's delta function a Gaussian's standard deviation of 0.38 meV, which is four spacings of the lower half of the modes. The modes have Bose–Einstein statistics, and the structure is frozen at every temperature. Anharmonicity, the long free paths of sound waves, any electrons' heat and a film's interfaces are left out.", "known_error": "It usually reads low, and it failed its check on changes. For about 35 chalcogenide glasses and films at room temperature, it gave a median of about 0.75 of the measured value, and 0.6 to 1.15 for eight in ten. Most bulk selenides read about 0.7, as did Ge₂Sb₂Te₅, the best-measured film, while one laboratory's films and two Te-rich glasses mostly read high. It followed the changes among bulk Ge–Ga–Se glasses, but among like tellurides it did worse than assuming none. Other temperatures are unchecked, and many such glasses soften or crystallise below 600 K.", "at_300_k_w_per_m_k": 0.132, "along_x_y_and_z_at_300_k_w_per_m_k": [0.111, 0.151, 0.133], "by_temperature_w_per_m_k": {"100 K": 0.12, "150 K": 0.127, "200 K": 0.13, "250 K": 0.131, "300 K": 0.132, "400 K": 0.133, "500 K": 0.133, "600 K": 0.133}}, "run_times": ["r²SCAN+rVV10 relaxation, perturbation theory and Allen–Feldman sums in our DFT code (100 atoms): 3,730 s on 16 vCPUs (AMD EPYC)."]}